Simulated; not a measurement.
{"formula": "RbK2PuF6", "space_group": "P2_1/c", "property": "effective masses", "method": {"name": "r²SCAN without spin–orbit coupling or phonons, as the bare bands' conductivity masses, averaged over each edge's carriers at 300 K", "program": "The DFT code and BoltzTraP2 26.3.1"}, "notes": ["A carrier's mass is the harmonic mean over directions.", "The distance to the next band is the least at one k-point, among the states within 0.1 eV of the edge.", "A density-of-states mass is that of one band with both spins which would hold as many carriers.", "The moments are held in their order, which a real crystal may have lost at 300 K. Another order, even of nearly the same energy, can halve or double a heavy mass.", "Values are capped at 50 mₑ. A heavier mass is only rough, and the interpolation's noise can make it far too light.", "In reality an actinide's 5f bands are much changed by spin–orbit coupling and by correlation, which are left out, so the figures for any edge that is made of them are only a rough guide.", "Coordinates of k are in the reciprocal axes of the conventional cell.", "The remaining notes are on the crystal's structure and ground state.", "A partly filled 5f shell has several states in r²SCAN, and a calculation can end in one that is up to 0.1 eV per atom above the lowest, with another gap and another ranking of the magnetic orders.", "r²SCAN puts the filled 5f levels of plutonium too high and the empty ones too low, so the real gap may be much wider than r²SCAN's, as it was by 1.5 to 2 eV in our tests of three dioxides.", "With spin–orbit coupling a gap in r²SCAN is usually too narrow, so it needn't be nearer the real one than the gap without.", "r²SCAN can choose the wrong magnetic order, or give one to a crystal that really has none."], "caution": "Some of these results are doubtful; see the notes after them.", "structure": {"cell": {"a": 6.556, "b": 6.809, "c": 11.072, "beta": 123.98}, "sites": [["Rb", "2a", 0, 0, 0], ["K", "4e", 0.2131, 0.044, 0.7254], ["Pu", "2d", 0.5, 0, 0.5], ["F", "4e", 0.1693, 0.1575, 0.4694], ["F", "4e", 0.2236, 0.7395, 0.3945], ["F", "4e", 0.4182, 0.1042, 0.2815]], "relaxed_in": "r²SCAN", "starting_structure": "a calculated one from the Alexandria database"}, "values": {"electron_mass_mₑ": "over 50", "electron_masses_by_direction_mₑ": {"at 2° from c": "over 50", "along b": "over 50", "at 2° from the normal to the bc plane": "over 50"}, "electron_density_of_states_mass_mₑ": 23, "effective_density_of_conduction_states_at_300_K_per_cm3": 2.8e+21, "conduction_bottom_at": "zone-boundary point k = (0.5, 0, 0)", "distance_to_the_next_conduction_band_of_its_spin_eV": 0.0, "distance_to_the_conduction_bottom_of_the_other_spin_eV": 0.42, "hole_mass_mₑ": "over 50", "hole_masses_by_direction_mₑ": {"at 2° from a": "over 50", "at 2° from the normal to the ab plane": "over 50", "along b": "over 50"}, "hole_density_of_states_mass_mₑ": 24, "effective_density_of_valence_states_at_300_K_per_cm3": 2.9e+21, "valence_top_at": "Γ", "distance_to_the_next_valence_band_of_its_spin_eV": 0.0, "distance_to_the_valence_top_of_the_other_spin_eV": "over 3"}, "ground_state": {"method": "r²SCAN", "program": "dft", "energy_above_hull_meV_per_atom": 43, "magnetic_order": "ferromagnetic", "kind_of_order_is_decided_in_this_method": false}, "notes_on_the_results": {"notes": ["The conduction band comes within 0.02 eV of its bottom at Γ too.", "Electrons, whose edge lies at the zone-boundary point k = (0.5, 0, 0): 140 mₑ at 2° from c, 200 along b and 730 at 2° from the normal to the bc plane, with a harmonic mean of 230. Their band comes within 0.02 eV of that edge at Γ, where the gap counts as direct. Their density-of-states mass, that of one band with both spins which would hold as many carriers as all their valleys do, is 23.2 mₑ. At the edge's own wavevector, the next band of its spin lies 0.03 eV higher. Among the states within 0.1 eV of the edge, that vertical distance falls to zero. The other spin's edge lies about 0.42 eV higher.", "Holes, whose edge lies at Γ: 420 mₑ at 2° from a, 980 at 2° from the normal to the ab plane and 1400 along b, with a harmonic mean of 720. Their density-of-states mass, that of one band with both spins which would hold as many carriers as all their valleys do, is 23.6 mₑ. At the edge's own wavevector, the next band of its spin lies 0.02 eV lower. Among the states within 0.1 eV of the edge, that vertical distance falls to zero. The other spin's edge lies about 5.11 eV lower.", "The gap of these bands, 1.31 eV, is well under HSE06's, 3.41, so their edges may be other states than the real ones, or have other shapes.", "The interpolation failed our checks on a uniform k-mesh of 120 points, so these masses are from one of 936, with any finer points near the band edges.", "A check of the slopes at some points suggests that the interpolation makes the electrons about 10% too heavy.", "The remaining notes are on the crystal's structure and ground state.", "The ground state's moments on plutonium are the spins alone, without the orbital moments that spin–orbit coupling brings. The real moments on plutonium, and their order, may be quite different, or they may vanish.", "The magnetic order is undecided, since the lowest states are too close to rank with confidence."], "on_the_method": {"known_error": "We have no test on magnets or on bands as narrow as its electrons' and holes', whose masses depend strongly on the functional, and whose real carriers often hop as small polarons."}}, "run_times": {"this_property": ["r²SCAN single point with band energies, 12 runs (20 atoms, 96 k-points, spin-polarised): from 94 s (bands at 82 k-points) to 6.9 min (bands at 320 k-points) on 16 vCPUs (Intel Xeon), summing to 43 min.", "BoltzTraP2, band interpolation and Boltzmann transport, 3 runs (20 atoms, 12 bands): from 3 s (84 irreducible k-points) to 7 s (547 irreducible k-points) on 4 vCPUs (AMD EPYC), summing to 14 s.", "Together these used 12 vCPU-hours."]}}